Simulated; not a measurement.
{"formula": "LaMgZn4", "space_group": "P6/mmm", "property": "relaxed structure and formation energy", "method": {"name": "r²SCAN", "program": "dft", "known_error": "On alloys and other crystals with few anions or none in our tests, it missed measured formation enthalpies by 0.05 eV per atom and volumes by 1.5% on average. Its competing phases and elements may have used one too. Put on one zero, their energies agreed within 0.13 meV per atom in nine of ten, but about one magnetic run in fifty ended in another state."}, "notes": ["A learned potential took the relaxation's first steps, and DFT finished it. No distortion of lower symmetry was looked for, except any that an order of spins or orbitals brings, so the crystal may be unstable against one.", "The hull is built from a list of measured and predicted phases of these elements, in the same method. Most of those were relaxed by a learned potential and then loosely by DFT, which in a few left the potential's cell as it was.", "The states at the Fermi level are averaged over about 0.1 eV.", "The formation energy is relative to double hcp La, hcp Mg and hcp Zn.", "Our list of phases has no other structure of this formula, so none was compared."], "values": {"formation_energy_eV_per_atom": -0.329, "energy_above_hull_meV_per_atom": 0, "cohesive_energy_eV_per_atom": 2.25, "band_gap_eV": 0.0, "states_at_fermi_level_per_eV_per_atom": 0.57, "unenhanced_sommerfeld_coefficient_mJ_per_K2_per_mol_of_atoms": 1.35, "density_g_per_cm3": 5.93, "volume_Å3_per_atom": 19.82, "magnetic_order": "none", "dimensions_of_bonding": 3, "is_polar": false, "nearest_neighbours_Å": {"Zn–Zn": 2.51, "Mg–Zn": 2.9, "La–Zn": 3.32}, "neighbours": {"La": "12 Zn at 3.32 Å and 2 Mg at 3.64 Å", "Mg": "12 Zn at 2.90 Å and 2 La at 3.64 Å", "Zn": "4 Zn (3 at 2.51 and 1 at 2.92 Å), 3 Mg at 2.90 Å and 3 La at 3.32 Å"}, "lowest_mixture_of_other_formulas": [{"formula": "LaMgZn5", "space_group": "Pnma", "share_of_atoms": 0.778, "formation_energy_eV_per_atom": -0.319, "structure_is_by_analogy": true}, {"formula": "LaMgZn2", "space_group": "Fm-3m", "share_of_atoms": 0.222, "formation_energy_eV_per_atom": -0.341, "structure_is_from": "the Materials Project"}], "energy_above_that_mixture_meV_per_atom": -5}, "structure": {"cell": {"a": 4.344, "c": 7.278}, "sites": [["La", "1a", 0, 0, 0], ["Mg", "1b", 0, 0, 0.5], ["Zn", "4h", "1/3", "2/3", 0.2992]], "relaxed_in": "r²SCAN", "before_relaxation": {"source": "a guess, made by putting other elements into another crystal's structure, and relaxing or resizing it with learned potentials", "space_group": "P6/mmm", "cell": {"a": 4.376, "c": 7.053}, "sites": [["La", "1a", 0, 0, 0], ["Mg", "1b", 0, 0, 0.5], ["Zn", "4h", "1/3", "2/3", 0.2983]]}}, "notes_on_the_results": {"notes": ["The relaxed crystal is itself among the listed phases, one built by analogy with a form of LaMgCd₄.", "No lower state came from starting with parallel or opposed spins."]}, "run_times": {"relaxation_and_ground_state": ["The learned potential PET-MAD, first guess at the structure, which DFT may not use (6 atoms): 12 s on 4 vCPUs (Intel Xeon).", "r²SCAN single point, 10 runs: from 6 s (6 atoms, 320 k-points, light settings) to 19 s (12 atoms, 160 k-points, spin-polarised, light settings) on 4 vCPUs (AMD EPYC), summing to 1.7 min.", "r²SCAN single point (12 atoms, 256 k-points, spin-polarised, light settings): 11 s on 16 vCPUs (Intel Xeon).", "r²SCAN relaxation (6 atoms, 486 k-points, 5 steps): 13 s on 4 vCPUs (AMD EPYC).", "r²SCAN relaxation (6 atoms, 1,008 k-points, 5 steps): 9 s on 16 vCPUs (AMD EPYC).", "r²SCAN single point with band energies (6 atoms, 486 k-points, bands at 155 k-points): 16 s on 4 vCPUs (AMD EPYC).", "Together these used 15 vCPU-minutes."]}}